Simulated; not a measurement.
{"formula": "BiPtTe", "space_group": "Pmn2_1", "property": "electric field gradients and quadrupole couplings", "method": {"name": "r²SCAN+rVV10", "program": "dft", "known_error": "These runs use's own PAW data, which differ from the ground state's."}, "notes": ["Spin–orbit coupling is left out, which can move the gradients at and beside Bi, Pt and Te. In our tests it moved some heavy elements' by next to nothing, and Bi's in Bi₂Se₃ by over half.", "We haven't compared a gradient at Pt with measurement, so the known error doesn't cover it."], "caution": "Some of these results are doubtful; see the notes after them.", "values": {"sites": {"Bi": {"Vzz_1e21_V_per_m2": 52.4, "asymmetry": 0.03, "Vzz_axis": "towards a neighbouring Te", "isotope": "209Bi", "quadrupole_coupling_size_MHz": 534, "highest_NQR_line_MHz": 89.0}, "Pt": {"Vzz_1e21_V_per_m2": -4.76, "asymmetry": 0.73}, "Te": {"Vzz_1e21_V_per_m2": 13.0, "asymmetry": 0.3}}}, "structure": {"cell": {"a": 4.226, "b": 5.54, "c": 6.677}, "sites": [["Bi", "2a", 0, 0.0267, 0], ["Pt", "2a", 0, 0.2582, 0.3679], ["Te", "2a", 0, 0.4678, 0.7334]], "relaxed_in": "r²SCAN+rVV10", "starting_structure": "a calculated one from the Alexandria database"}, "ground_state": {"method": "r²SCAN+rVV10", "program": "dft", "energy_above_hull_meV_per_atom": 15, "magnetic_order": "none"}, "notes_on_the_results": {"notes": ["The gradients are for atoms at rest. Vzz is the tensor's principal value of largest size. A coupling is the size of eQVzz/h, for the isotope's tabulated quadrupole moment Q (Stone, IAEA, INDC(NDS)-0833, 2021, and for Bi arXiv:2503.19488).", "Among the atoms of Bi, Vzz lies along 2 different directions.", "By Löwdin's projections in the DFT code, Bi's p orbital along the axis of Vzz holds 0.86 electrons, and the two across it 1.09 each on average. These counts move charge from anions to cations, so they compare only between sites with like neighbours, and to about 0.03 electron. In our tests such counts followed large changes of a gradient, but not always those of about 10%.", "The gradient at Pt is what is left of large parts that cancel.", "At Pt and Te, a coarser mesh of k-points may change the gradient by up to a quarter, or by 0.04 × 10²¹ V/m² where it is small.", "The remaining notes are on the crystal's structure and ground state.", "The crystal lies 15 meV per atom above another structure of this formula, one from the Materials Project in space group P2_13."]}, "run_times": {"this_property": ["r²SCAN+rVV10 single point with electric field gradients (6 atoms, 2,520 k-points): 2.3 min on 4 vCPUs (Intel Xeon).", "r²SCAN+rVV10 single point with electric field gradients on a coarser k-mesh as a check (6 atoms, 1,232 k-points): 2.0 min on 4 vCPUs (Intel Xeon).", "r²SCAN+rVV10 single point (6 atoms, 588 k-points): 64 s on 4 vCPUs (Intel Xeon).", "Together these used 22 vCPU-minutes."]}}